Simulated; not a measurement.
{"formula": "K2H2Po", "space_group": "C2/c", "property": "spin–orbit splittings at the band edges", "method": {"name": "r²SCAN with spin–orbit coupling", "program": "dft", "known_error": "In our tests on 11 semiconductors with no atom heavier than tellurium, r²SCAN's split-off energies were typically 5% under the measured ones (in Carrier and Wei, arXiv:cond-mat/0403409), while its gaps are usually too narrow, and its spin splittings have had only one test against measurement (Sakano et al., arXiv:1205.3005)."}, "notes": ["The bands, and so the gap, were made self-consistent with spin–orbit coupling, with no atom moved.", "The crystal has an inversion, which with time reversal keeps every level twofold, so no band's spins are split.", "Coordinates of k are in the reciprocal axes of the conventional cell.", "The remaining notes are on the crystal's structure and ground state.", "Nearly all the compounds of Po from which the hull is built are copies of like elements' compounds, so a missing competing phase is likelier than usual.", "Without spin–orbit coupling, the gap in r²SCAN+rVV10 of a compound of Pb, Bi or Po can be far wider than the real one, as it is in PbTe and Bi₂Te₃.", "With spin–orbit coupling a gap in r²SCAN+rVV10 is usually too narrow, so it needn't be nearer the real one than the gap without."], "values": {"r²SCAN_gap_without_the_coupling_eV": 3.39, "r²SCAN_gap_with_the_coupling_eV": 2.84, "valence_top_at": "zone-boundary point k = (1, 0, 0)", "conduction_bottom_at": "zone-boundary point k = (1, 0, 0)", "valence_spin_splitting_meV": 0, "valence_spin_splitting_coefficient_α_eV_Å": 0, "conduction_spin_splitting_meV": 0, "conduction_spin_splitting_coefficient_α_eV_Å": 0}, "structure": {"cell": {"a": 10.311, "b": 5.829, "c": 10.137, "beta": 110.58}, "sites": [["K", "8f", 0.1273, 0.2341, 0.1272], ["H", "8f", 0.223, 0.2942, 0.4822], ["Po", "4e", 0, 0.7302, 0.25]], "relaxed_in": "r²SCAN+rVV10", "starting_structure": "a guess, made by putting other elements into another crystal's structure, with its cell estimated from like compounds, by learned potentials and a fit to DFT's volumes"}, "ground_state": {"method": "r²SCAN+rVV10", "program": "dft", "energy_above_hull_meV_per_atom": 0, "magnetic_order": "none"}, "notes_on_the_results": {"notes": ["Without the coupling, neither edge is a threefold level that lies clear of the other bands, so no split-off energy is given."]}, "run_times": {"this_property": ["r²SCAN single point, 2 runs (10 atoms): 10 s (32 k-points) and 19 s (160 k-points) on 4 vCPUs (Intel Xeon).", "r²SCAN single point with band energies (10 atoms, 32 k-points, bands at 78 k-points): 9 s on 16 vCPUs (Intel Xeon).", "r²SCAN single point with band energies, 2 runs (10 atoms, 32 k-points): 12 s (bands at 11 k-points) and 16 s (bands at 28 k-points) on 4 vCPUs (Intel Xeon).", "r²SCAN+SOC single point with band energies (10 atoms, 32 k-points, with a search for the band edges over many further k-points): 3.8 min on 16 vCPUs (Intel Xeon).", "Together these used 66 vCPU-minutes."]}}